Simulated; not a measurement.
{"formula": "NiRh3Ga", "space_group": "Cmcm", "property": "Bader charges", "method": {"name": "r²SCAN, with Bader's analysis of the density", "program": "our DFT code", "known_error": "In our tests on over 100 crystals, our DFT code's and VASP's mean charges of an element differed by 0.01 e in the median, and by about 0.3 e at most, in perchlorates, where our DFT code's match a calculation with all the electrons."}, "notes": ["Sites are numbered by element in the order of the structure's list, and are given only where an element's atoms differ by 0.05 e or more.", "A Bader charge is not an oxidation state: in a salt it's usually smaller, and in an alloy it also counts how the atoms share the space.", "Our own script averages the atoms' charges, and gives any maximum of the density on a bond between two like atoms of a non-metal or metalloid to those atoms.", "Electrons between the atoms, as in an electride, count as an atom's unless the density has a maximum there.", "The remaining notes are on the crystal's structure and ground state.", "r²SCAN can give a metal moments that are too large, or that the real one lacks, and can choose the wrong order."], "caution": "The crystal's structure or ground state is in some doubt; see the notes after the results.", "structure": {"cell": {"a": 3.89, "b": 17.378, "c": 3.884}, "sites": [["Ni", "4c", 0, 0.152, 0.25], ["Rh", "4c", 0, 0.5548, 0.25], ["Rh", "4c", 0, 0.7504, 0.25], ["Rh", "4c", 0, 0.9472, 0.25], ["Ga", "4c", 0, 0.3479, 0.25]], "relaxed_in": "r²SCAN", "starting_structure": "a calculated one from the Alexandria database"}, "values": {"mean_charges_e": {"Ni": 0.2, "Rh": -0.27, "Ga": 0.63}, "charges_of_unlike_sites_e": {"Rh1": -0.2, "Rh2": -0.41, "Rh3": -0.21}, "mean_basin_volumes_Å3": {"Ni": 10.5, "Rh": 14.8, "Ga": 10.7}}, "ground_state": {"method": "r²SCAN", "program": "our DFT code", "energy_above_hull_meV_per_atom": 68, "magnetic_order": "ferromagnetic", "kind_of_order_is_decided_in_this_method": false}, "notes_on_the_results": {"notes": ["The remaining notes are on the crystal's structure and ground state.", "The magnetic order is undecided, since the lowest states are too close to rank with confidence."]}, "run_times": {"this_property": ["Our DFT code, r²SCAN single point with Bader charges (10 atoms, 720 k-points, spin-polarised): 60 s on 16 vCPUs (AMD EPYC)."]}}